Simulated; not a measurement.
{"formula": "Al2O3", "space_group": "Pna2_1", "property": "surface energy and band edges", "of": {"face": "(0 1 1)", "terminations": ["O, with Al at 0.28 Å and O at 0.62 Å beneath it as cut", "O, with Al at 0.42 Å beneath it as cut"]}, "method": {"name": "r²SCAN on a slab", "program": "dft"}, "notes": ["The cut breaks 23.7 Al–O (1.90 to 2.19 Å) bonds per nm², for the two new faces together.", "The slab's two sides differ, so its energy and stress are their means, and any pair of numbers is in the order of the terminations.", "The slab is bare and stoichiometric. A learned potential (PET-OMat) chose its cut.", "The remaining notes are on the crystal's structure and ground state.", "A real form can lie above another if it is made at high pressure or temperature. DFT can also misrank two forms, as r²SCAN puts rutile above anatase, and hcp Co above bcc.", "The gap in r²SCAN is typically 20 to 30% too narrow, by our tests."], "caution": "Some of these results are doubtful; see the notes after them.", "structure": {"cell": {"a": 4.837, "b": 8.312, "c": 8.937}, "sites": [["Al", "4a", 0.1732, 0.0305, 0], ["Al", "4a", 0.1837, 0.66, 0.0098], ["Al", "4a", 0.1861, 0.346, 0.7881], ["Al", "4a", 0.177, 0.3476, 0.2007], ["O", "4a", 0.0204, 0.8243, 0.1288], ["O", "4a", 0.0216, 0.4881, 0.6353], ["O", "4a", 0.0186, 0.1685, 0.1411], ["O", "4a", 0.1567, 0.6686, 0.3742], ["O", "4a", 0.157, 0.999, 0.4054], ["O", "4a", 0.1567, 0.3388, 0.3997]], "relaxed_in": "r²SCAN", "starting_structure": "a measured one from the Crystallography Open Database", "slab": {"atoms": 120, "thickness_A": 18.3, "surface_cell": {"a": 4.84, "b": 12.2, "gamma": 90.0}}}, "values": {"mean_surface_energy_J_per_m2": null, "ionisation_energy_eV": null, "electron_affinity_eV": null}, "ground_state": {"method": "r²SCAN", "program": "dft", "energy_above_hull_meV_per_atom": 25, "magnetic_order": "none"}, "notes_on_the_results": {"notes": ["As cut, the slab has an electric field inside, from a polar cut or from charge that passes between its sides, and it wasn't relaxed. Another termination of this face needn't have one. Such a field tilts a slab's levels, and makes its energy depend on its thickness. So its figures are unreliable, and none is given as a value.", "The remaining notes are on the crystal's structure and ground state.", "The crystal lies 25 meV per atom above another structure of this formula, a measured one (COD 2300448) in space group R-3c."], "on_the_method": {"known_error": "None applies, since it gives no value."}}, "run_times": {"this_property": ["The learned potential PET-OMat, first guess at the structure, which DFT may not use (40 atoms): 8 s on 4 vCPUs (AMD EPYC).", "The learned potential PET-OMat, screening and relaxations of candidate slabs, 5 runs: from 1.9 min (at most 128 atoms, 1 face) to 7.2 min (at most 200 atoms, 4 faces) on 16 vCPUs, summing to 20 min.", "r²SCAN single point, 15 runs: from 17 s (80 atoms, 6 k-points, cell with vacuum) to 4.4 min (120 atoms, 84 k-points, cell with vacuum) on 16 vCPUs (AMD EPYC), summing to 22 min.", "r²SCAN single point, 4 runs (40 atoms): from 15 s (40 k-points) to 24 s (54 k-points) on 4 vCPUs (AMD EPYC), summing to 75 s.", "r²SCAN relaxation in a fixed cell, 7 runs (cell with vacuum): from 30 s (80 atoms, 8 k-points, 5 steps) to 4.0 min (120 atoms, 40 k-points, 8 steps) on 16 vCPUs (AMD EPYC), summing to 9.0 min.", "r²SCAN single point with band energies, 2 runs (cell with vacuum): 1.7 min (120 atoms, 15 k-points, bands at 22 k-points) and 3.1 min (200 atoms, 9 k-points, bands at 14 k-points) on 16 vCPUs (AMD EPYC).", "r²SCAN single point with band energies, 2 runs (40 atoms, bands at 1 k-point): 13 s (16 k-points) and 20 s (45 k-points) on 4 vCPUs (AMD EPYC).", "HSE06 single point (40 atoms, 16 k-points): 23 s on 16 vCPUs (AMD EPYC).", "HSE06 single point, 2 runs (80 atoms, cell with vacuum): 10 min (6 k-points) and 31 min (15 k-points) on 16 vCPUs.", "HSE06 single point (120 atoms, 4 k-points, cell with vacuum): 76 min on 32 vCPUs (AMD EPYC).", "Together these used 66 vCPU-hours.", "These runs were for 4 cuts of its faces together."]}}